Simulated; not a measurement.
{"formula": "BaTiO3", "space_group": "P4mm", "property": "point defect", "of": {"defect": "Ru on Ba's site"}, "method": {"name": "DD-RSH-CAM supercell at one k-point, with the atoms relaxed from where r²SCAN left them after a search in PBEsol, and corrected for its size, with r²SCAN's changes of energy in a larger supercell of 130 atoms", "program": "VASP 6.6.1, with our DFT code for the band gap and the permittivities, and pydefect 0.10.1 for the correction", "known_error": "Only four levels of V to Ni in semiconductors were checked, which were 0.5 eV from measured ones on average and up to 1.2; those tests had no larger supercell, no relaxation in the hybrid and no 4d or 5d guest. This method failed a later check on impurities of many sorts, though it would have passed without the cases in Ge. It missed 6 of 24 measured levels, and we allowed at most a fifth. With each missed one put at a band edge, it was off by 19% of the gap on average, and a guess of mid-gap by 28%. That leaves out 82 more, which it hadn't settled or hadn't been run for. Of the 17 in hosts other than Ge it missed 3, and was off by 14%, against that guess's 25%."}, "notes": ["Charges from +4 to −2 were calculated, in a supercell of 60 atoms whose images lie 9.8 Å apart. There, at one mean-value k-point, away from Γ, VASP relaxed 49 defect structures with PBEsol, and then, with r²SCAN, the best at each charge that the defect held. A relaxation stops, often at its first step in the second functional, once it is predicted to gain under 4 meV more in the first or 8 meV in the second, and that gain is counted. One that runs out of steps may have up to 50 meV left. The size correction (after Kumagai and Oba) uses a static permittivity taken as 21 to over 200 by axis. In our DFT code's perturbation theory with r²SCAN a polar vibration is imaginary, at 129i cm⁻¹, so the crystal has no static permittivity of its own, and that vibration is taken as real and very soft.", "The remaining notes are on the crystal's structure and ground state.", "The gap in r²SCAN is typically 20 to 30% too narrow, by our tests."], "caution": "Some of these results are doubtful; see the notes after them.", "structure": {"cell": {"a": 3.972, "c": 4.113}, "sites": [["Ba", "1a", 0, 0, 0], ["Ti", "1b", 0.5, 0.5, 0.4819], ["O", "1b", 0.5, 0.5, 0.0391], ["O", "2c", 0.5, 0, 0.5222]], "relaxed_in": "r²SCAN", "starting_structure": "a measured one from the Crystallography Open Database"}, "values": {"host_band_gap_eV": 4.34, "stable_charges": [4, 2, 1, 0, -1, -2], "further_charges_may_be_stable": true, "transition_levels": [{"charges": "+4/+2", "above_valence_band_eV": 1.2, "below_conduction_band_eV": 3.14}, {"charges": "+2/+1", "above_valence_band_eV": 2.45, "below_conduction_band_eV": 1.89}, {"charges": "+1/0", "above_valence_band_eV": 2.8, "below_conduction_band_eV": 1.54}, {"charges": "0/-1", "above_valence_band_eV": 3.53, "below_conduction_band_eV": 0.81}, {"charges": "-1/-2", "above_valence_band_eV": 4.17, "below_conduction_band_eV": 0.17}], "capture_of_a_carrier": {"charge_before": 0, "captures": "hole", "zero_phonon_line_eV": 2.8, "relaxation_energy_eV": 1.0, "mean_phonon_energy_meV": 67, "huang_rhys_factor": 14.8, "classical_barrier_to_nonradiative_capture_eV": 0.81, "emission_peak_if_radiative_eV": 1.8, "emission_width_at_300_K_eV": 0.66}}, "ground_state": {"method": "r²SCAN", "program": "our DFT code", "energy_above_hull_meV_per_atom": 0, "magnetic_order": "none"}, "notes_on_the_results": {"notes": ["By its imaginary polar vibration the perfect crystal would distort at 0 K, and these numbers are for the undistorted form.", "VASP then relaxed the perfect cell and seven of the defect's structures in DD-RSH-CAM, on the same lattice. The perfect cell's atoms moved by up to 0.03 Å, which gained 0.13 eV, and the defect's structures were given the same moves beforehand. The valence-band top is the perfect cell's highest level, moved by r²SCAN's step from its k-point to the true top. The gap of 4.34 eV is DD-RSH-CAM's by our DFT code on r²SCAN's structure, plus the 0.06 eV by which relaxing widened it at the cell's k-point. DD-RSH-CAM's share of exact exchange falls from 100% at short range to 18% at long range, which is the inverse of the crystal's electronic permittivity, and is half way between at 0.3 Å. Where a band edge is made of d levels whose shell isn't full, DD-RSH-CAM's gap can be far too wide: by 1 to 3 eV in the monoxides from MnO to NiO (Liu et al., 2020, J. Phys.: Condens. Matter 32, 015502). In our tests it is 0.7 eV too wide in TiO₂, whose shell is empty, and in LiCoO₂, whose cobalt has no moment, it is 6.5 eV where HSE06 gives 4.2.", "With r²SCAN, VASP also relaxed the states that are stable or nearly so in a larger supercell, of 130 atoms whose images lie 12.6 Å apart, and corrected them likewise. That changed their energies by +0.16 eV at +4, −0.10 eV at +3, −0.12 eV at +2, 0.00 eV at +1, +0.02 eV at 0, +0.02 eV at −1 and −0.11 eV at −2. DD-RSH-CAM wasn't run in that cell, and its energies at those charges are given the same changes. A still larger cell might move a level by up to as much again, either way.", "As the Fermi level rises through the gap, the defect's charge goes from +4 to +2, then +1, then 0, then −1, then −2. (+4/+2) lies 1.20 eV above the valence-band top and 3.14 eV below the conduction-band bottom. It takes more than one electron at once (negative U), and there the charge +3 lies 0.57 eV higher. (+2/+1) lies 2.45 eV above the valence-band top and 1.89 eV below the conduction-band bottom. (+1/0) lies 2.80 eV above the valence-band top and 1.54 eV below the conduction-band bottom. (0/−1) lies 3.53 eV above the valence-band top and 0.81 eV below the conduction-band bottom. (−1/−2) lies 4.17 eV above the valence-band top and 0.17 eV below the conduction-band bottom.", "Counting from the valence-band top, the study from r²SCAN's energies, in HSE06's gap of 3.3 eV, has (+4/+2) at 1.28 eV; (+2/+1) at 1.94 eV; (+1/0) at 2.27 eV; (0/−1) at 2.96 eV; (−1/−2) at 3.17 eV. That puts (+4/+2) 2.04 eV, (+2/+1) 1.37 eV, (+1/0) 1.04 eV, (0/−1) 0.35 eV and (−1/−2) 0.14 eV below HSE06's conduction-band bottom.", "At a charge of 0, it has 5 O at 1.98 to 2.23 Å, where Ba had 12 O at 2.78 to 2.94 Å (of which 7 O are now 3.16 to 3.99 Å away), and lies 1.0 Å off the site. At a charge of −1, with one unpaired electron and 78% of the atoms' spin on one Ru, it has 4 O at 2.03 to 2.11 Å, where Ba had 12 O at 2.78 to 2.94 Å (of which 8 O are now 3.22 to 4.26 Å away), and lies 1.6 Å off the site. At a charge of +1, with one unpaired electron and 96% of the atoms' spin on one Ru, it has 5 O at 1.92 to 2.16 Å, where Ba had 12 O at 2.78 to 2.94 Å (of which 7 O are now 3.12 to 3.96 Å away), and lies 1.0 Å off the site. At a charge of −2, it has 4 O at 2.09 Å, where Ba had 12 O at 2.78 to 2.94 Å (of which 8 O are now 3.40 to 4.36 Å away), and lies 1.7 Å off the site. At a charge of +2, with four unpaired electrons and 78% of the atoms' spin on one Ru, it has 4 O at 1.92 Å, where Ba had 12 O at 2.78 to 2.94 Å (of which 8 O are now 3.14 to 3.92 Å away), and lies 1.2 Å off the site.", "The defect's own relaxation in DD-RSH-CAM gained 0.29 eV at +4, 0.19 eV at +3, 0.06 eV at +2, 0.14 eV at +1, 0.06 eV at 0, 0.04 eV at −1 and 0.07 eV at −2.", "At a charge of 0 the defect can capture a hole from the valence-band top, which frees 2.80 eV. The atoms then move, by 1.4 amu^½ Å in mass-weighted distance, and give 1.00 eV to phonons, so the emission peaks at 1.80 eV. Of that relaxation, 0.38 eV is the correction for the cell's size, mostly for the ions' polarisation beyond it. The motion and its forces are only those within the cell. By the forces that set off that motion, the phonons' mean energy is 67 meV, and so the Huang–Rhys factor is 15. That makes the band 0.61 eV wide at half its height in the cold, and 0.66 eV at 300 K. The two states' parabolas cross 0.81 eV up, which is the classical barrier to capture without light. Any error in DD-RSH-CAM's gap passes into these energies. Stiff modes rule the phonons' mean energy, so the Huang–Rhys factor is a lower bound. This isn't the light of a transition within Ru's own d or f shells, which wasn't calculated. This hybrid's light wasn't checked against measurement.", "Where Ru has a partly filled d or f shell, its levels are less sure, since its starting structures and spins come from semilocal functionals, and a hybrid too can misplace such a shell. That near the conduction-band bottom, and at so high a charge, (−1/−2) may not lie in the gap at all, given the error of the correction for the cell's size.", "No charge more positive than +4 was calculated, though it may reach one, so a level may be missing. Each charge's spin was chosen at a k-point that splits degenerate levels, and in PBEsol unless another came close there, so a higher one may be the true one. An electron that might trap itself beside it wasn't sought. Only the nearest neighbours are listed, so longer bonds may be left out.", "Another form of this crystal is 2 meV per atom lower, so this one may be unstable to a distortion that this supercell can't hold.", "The functionals r²SCAN, HSE06 and DD-RSH-CAM agree that this defect can turn positive (a donor level) or negative (an acceptor level), but not on its charges: in r²SCAN and DD-RSH-CAM it is stable at a charge of +4, +2, +1, 0, −1 and −2; in HSE06 at +4, +2, +1, 0 and −1. A level counts here however deep it is, and needn't dope the crystal. Further charges may be stable in each. Of the levels that can be compared, (+4/+2) differs most: r²SCAN, HSE06 and DD-RSH-CAM put it 39%, 33% and 28% of the way up their gaps, and differ by 11% of the gap. These results aren't independent: each hybrid starts from r²SCAN's structures and spins and tries no other charge, and r²SCAN takes HSE06's band edges.", "Across a series of dopants on Ba's site in this crystal, r²SCAN, HSE06 and DD-RSH-CAM mostly agree on the trend of the levels that all three give as values. Among 9 dopants, 15 pairs of those levels have the same charges and lie at least 5% of the gap apart in some functional, and all three put 12 of these pairs in the same order. That leaves out any level that one of them doesn't settle, on which they may agree less. On whether a dopant can turn positive, negative, both or neither anywhere in the gap, they agree for 7 of the 7 whose stable charges all three give."]}, "run_times": {"this_property": ["Our DFT code, r²SCAN DFPT permittivity and Born charges with their ground state (5 atoms, 250 k-points, further k-points of its own for the field's response): 17 s on 4 vCPUs (Intel Xeon).", "Our DFT code, RPA@r²SCAN dielectric matrix at one q-point with its ground state (5 atoms, 8 k-points, 582 empty bands, 150 eV screening cutoff): 5 s on 4 vCPUs (AMD EPYC).", "Our DFT code, DD-RSH-CAM single point (5 atoms, 128 k-points): 12 s on 16 vCPUs (AMD EPYC).", "Our DFT code, r²SCAN single point (5 atoms, 128 k-points): 5 s on 4 vCPUs (AMD EPYC).", "Our DFT code, HSE06 single point (5 atoms, 128 k-points): 11 s on 16 vCPUs (AMD EPYC).", "Our DFT code, r²SCAN single point with band energies (5 atoms, 250 k-points, bands at 4 k-points): 5 s on 4 vCPUs (AMD EPYC).", "Our DFT code, r²SCAN DFPT Γ-point phonons, permittivity and Born charges with their ground state (5 atoms, 250 k-points, further k-points of its own for the field's response): 31 s on 4 vCPUs (Intel Xeon).", "pydefect, finite-size charge corrections, 66 runs: 1 to 7 s each on 4 vCPUs (AMD EPYC), summing to 3.0 min.", "Its runs, timed or not, include those on the perfect crystal, and the semilocal search for the defect's structures."]}}